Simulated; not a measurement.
{"formula": "Ca2Zn6Al", "space_group": "P-3m1", "property": "orbital make-up of the electronic states", "method": {"name": "r²SCAN, with Löwdin's projections of the states", "program": "our DFT code", "known_error": "In our tests on 61 crystals, our DFT code and VASP agreed within 0.05 eV on a centre and 1 point on a share nine times in ten, but another choice of orbitals often changes a share by 10 to 60% of itself, and typically moves a centre by 0.1 eV, or by 0.3 for an early metal's d and 0.7 for a metal's p."}, "notes": ["Our DFT code projects the states on free atoms' orbitals, made orthogonal by Löwdin's method, and our own script averages over energy, so counts and shares are approximate.", "A shell's centre is the mean energy of the middle 80% of its filled states, over all its element's atoms, and its marks are the means around their 10% and 90% points. Its count includes its share of the bonds, so a formally empty shell has one too.", "In our tests against measurement (in arXiv:1505.05245 and arXiv:2007.11150), r²SCAN put the d states of Zn and Cd 1.6 to 3.2 eV too high.", "Energies are from the Fermi level, and states are counted down to −17 eV. A shell may have gaps between its marks, so its centre is a mean and needn't be a level. Weight in a distant band can pull a mark far out, and the centre too.", "Densities of states are of both spins, and are converged to about 5%, except beside narrow peaks and in dips. Those at the Fermi level are averaged over about 0.1 eV, so beside a steep edge they take in its tail.", "The empty d shell of Ca is projected on for the shares, and not for the counts.", "The d shell of Ca is wide enough to take in part of the neighbours' states, so its weight at the Fermi level can be too high."], "caution": "Some of these results are doubtful; see the notes after them.", "values": {"filled_shells": {"Zn 3d": {"electrons_per_atom": 10.0, "centre_eV": -7.55, "lower_mark_eV": -8.0, "upper_mark_eV": -7.1}, "Al 3p": {"electrons_per_atom": 3.6, "centre_eV": -2.51, "lower_mark_eV": -6.2, "upper_mark_eV": -0.5}}, "states_at_the_fermi_level_per_eV_per_atom": 0.37, "mean_states_per_eV_per_atom_in_ranges_from_the_fermi_level": {"−1.5 to 0 eV": 0.38, "−0.3 to 0 eV": 0.39, "0 to 0.3 eV": 0.37, "0 to 1.5 eV": 0.39}, "shares_at_the_fermi_level_percent": {"Ca 3d": 29, "Al 3p": 14, "Zn 3d": 1, "the rest": 55}, "states_at_the_fermi_level_per_eV_per_atom_of_its_element": {"Ca 3d": 0.48, "Zn 3d": 0.008, "Al 3p": 0.47}}, "structure": {"cell": {"a": 5.653, "c": 6.005}, "sites": [["Ca", "2d", "1/3", "2/3", 0.1406], ["Zn", "6i", 0.1769, 0.8231, 0.6569], ["Al", "1a", 0, 0, 0]], "relaxed_in": "r²SCAN", "starting_structure": "a calculated one from the Alexandria database"}, "ground_state": {"method": "r²SCAN", "program": "our DFT code", "energy_above_hull_meV_per_atom": 44, "magnetic_order": "none"}, "notes_on_the_results": {"notes": ["Within 1.5 eV of the Fermi level the density of states, per eV and atom and averaged over about 0.1 eV, is highest (0.45) at −0.70 eV. Within 1.5 eV of the Fermi level it is lowest (0.26) at the upper end of that range.", "The rest of the states lies in shells that aren't named, such as most elements' outer s, or in no orbital, as between the atoms. At the Fermi level it is so large that the named shells are a poor description. Most metals' empty p shells aren't projected on, so their neighbours' counts and shares take in part of that weight."]}, "run_times": {"this_property": ["Our DFT code, r²SCAN single point with density of states, 2 runs (9 atoms, 294 k-points, 2,156-point k-mesh for the density of states): 13 s each on 16 vCPUs (AMD EPYC).", "Of these, the runs added for the analysis of the shells (methods run: r²SCAN) used 3.5 vCPU-minutes.", "Of these, the runs added for the analysis of the Fermi level (methods run: r²SCAN) used 3.5 vCPU-minutes.", "A calculation may also rest on runs that weren't added for it."]}}